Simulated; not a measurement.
{"formula": "Cu3TaTe4", "space_group": "P-43m", "property": "Pockels effect", "method": {"name": "r²SCAN perturbation theory for χ⁽²⁾, the Raman tensors and the Born charges, and r²SCAN+rVV10 finite displacements for the vibrations at Γ, in a clamped cell at 0 K and at low optical frequency", "program": "The DFT code, with our own scripts for combining those by Veithen, Gonze and Ghosez's formula", "known_error": "In our tests on three crystals whose gaps in r²SCAN are under 1.5 eV, CdSe's r was 0.9 times the measured one, GaAs's 1.4 times, and CuCl's had the wrong sign."}, "notes": ["r is in Voigt's notation, with x, y and z along a, b and c. Symmetry gives the entries that aren't listed, and all change sign in the inverted crystal.", "Each largest value is over all polarisations of the light and directions of the field. The field's sense, which isn't given, is the one that makes r positive, and its parts' signs follow that.", "A field E changes the refractive index n by −n³rE/2.", "Copper's filled 3d levels lie too high in r²SCAN, which often makes the gap far too narrow, so the electrons' response may be several times too large.", "A direction in square brackets is a lattice vector's.", "The values leave out spin–orbit coupling.", "The remaining notes are on the crystal's structure and ground state.", "r²SCAN+rVV10 puts Cu's and Ag's filled d levels too high, so such a compound's gap is typically 0.6 to 1.1 eV too narrow, and can close."], "structure": {"cell": {"a": 5.903}, "sites": [["Cu", "3c", 0, 0.5, 0.5], ["Ta", "1b", 0.5, 0.5, 0.5], ["Te", "4e", 0.2409, 0.2409, 0.2409]], "relaxed_in": "r²SCAN+rVV10", "starting_structure": "a calculated one from the Materials Project"}, "values": {"largest_r_pm_per_V": 1.22, "largest_n3r_pm_per_V": 32.0, "largest_n3r_over_the_permittivity_along_the_field_pm_per_V": 3.5, "of_the_largest_r": {"light_polarised": "along [111]", "field": "along [111]", "electrons_part_pm_per_V": 1.6, "ions_part_pm_per_V": -0.38, "clamped_permittivity_along_the_field": 9.16, "vibrations_that_give_most": [{"frequency_cm-1": 92, "part_pm_per_V": -0.4, "kinetic_energy": "62% on Te, 23% on Ta and 15% on Cu"}, {"frequency_cm-1": 139, "part_pm_per_V": 0.06, "kinetic_energy": "82% on Cu and 16% on Ta"}]}, "r_pm_per_V": {"r41": 1.05}, "electrons_parts_pm_per_V": {"r41": 1.39}, "ions_parts_pm_per_V": {"r41": -0.33}, "refractive_index": 2.974}, "ground_state": {"method": "r²SCAN+rVV10", "program": "dft", "energy_above_hull_meV_per_atom": 0, "magnetic_order": "none"}, "notes_on_the_results": {"notes": ["The electrons' response keeps r²SCAN's own gap, which is about 1.3 eV on its k-mesh, though a mesh can miss the band edges. The cell is clamped, as above its acoustic resonances, so the part that a piezoelectric strain adds is left out.", "The product n³r is largest for about the same light and field as r.", "The ratio of n³r to the clamped permittivity along the field is largest for about the same light and field as r."]}, "run_times": {"this_property": ["r²SCAN DFPT Raman tensors and χ⁽²⁾ with their ground state (8 atoms, 4×4×4 k-mesh, further k-points of its own for the field's response): 34 s on 16 vCPUs (AMD EPYC).", "r²SCAN+rVV10 finite-difference Γ-point phonons with their ground state (8 atoms, 5×5×5 k-mesh): 28 s on 16 vCPUs (AMD EPYC).", "r²SCAN DFPT permittivity and Born charges with their ground state (8 atoms, 5×5×5 k-mesh, further k-points of its own for the field's response): 28 s on 4 vCPUs (AMD EPYC).", "Together these used 18 vCPU-minutes."]}}